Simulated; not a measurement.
{"formula": "La3SbN2", "space_group": "Pmmn", "property": "Seebeck coefficient against doping and temperature", "of": {"carriers": "holes"}, "method": {"name": "Boltzmann equation at a constant relaxation time, on HSE06's bands with spin–orbit coupling, as our own script fitted them to its levels and r²SCAN's", "program": "The DFT code and BoltzTraP2 26.3.1", "known_error": "In our tests on 16 doped crystals with gaps under 1 eV in r²SCAN, it missed 66 measured coefficients by 20 μV/K in the median, and nine in ten by under 70. Our checks add no k-points between the lines that a note describes, so a value can occasionally be off by several times what they show, above all where many bands cross near an edge, as in a supercell."}, "notes": ["Each mass is that of one parabolic band with as many holes and the same conductivity or Seebeck coefficient. Those are of the holes alone, and count the undoped crystal's own among them.", "While one sign of carrier conducts, the coefficient depends on how the relaxation time changes with energy, and not on its length. The second set of values has scattering in proportion to the density of states, which in doped crystals missed measurements by more, nearly always falling short, and sometimes had the wrong sign.", "Doping only moves the Fermi level in the static crystal's bands, which is crude at 10²¹ per cm³. Phonon drag and polarons are left out, and whether the crystal can be so doped or so heated isn't calculated."], "caution": "Some of these results are doubtful; see the notes after them.", "structure": {"origin_choice": 2, "cell": {"a": 4.385, "b": 12.608, "c": 5.341}, "sites": [["La", "2a", 0.25, 0.25, 0.2226], ["La", "4e", 0.25, 0.0258, 0.7498], ["Sb", "2b", 0.25, 0.75, 0.3077], ["N", "4e", 0.25, 0.0588, 0.1826]], "relaxed_in": "r²SCAN", "starting_structure": "a calculated one from the Alexandria database"}, "values": {"net_doping_per_cm3": [1e+18, 1e+19, 1e+20, 1e+21], "seebeck_coefficient_microvolt_per_K": {"300 K": [420, 233, 81, null], "600 K": [90, 280, 134, null], "900 K": [43, 157, 166, null]}, "seebeck_coefficient_with_scattering_by_density_of_states_microvolt_per_K": {"300 K": [382, 198, 53, null], "600 K": [-13, 219, 98, null], "900 K": [-19, 81, 126, null]}, "seebeck_coefficient_by_axis_microvolt_per_K": {"a": {"300 K": [428, 239, 87, null], "600 K": [148, 296, 141, null], "900 K": [101, 201, 174, null]}, "b": {"300 K": [370, 181, 29, null], "600 K": [-46, 190, 73, null], "900 K": [-88, 13, 108, null]}, "c": {"300 K": [416, 229, 69, null], "600 K": [7, 254, 119, null], "900 K": [-48, 79, 149, null]}}, "conductivity_over_relaxation_time_1e18_per_ohm_m_s": {"300 K": [0.08, 0.81, 8.9, null], "600 K": [0.37, 0.92, 8.7, null], "900 K": [1.4, 1.6, 8.5, null]}, "conductivity_over_relaxation_time_by_axis_1e18_per_ohm_m_s": {"a": {"300 K": [0.15, 1.5, 19, null], "600 K": [0.69, 1.8, 19, null], "900 K": [2.6, 3.3, 18, null]}, "b": {"300 K": [0.015, 0.14, 0.63, null], "600 K": [0.056, 0.1, 0.55, null], "900 K": [0.17, 0.17, 0.49, null]}, "c": {"300 K": [0.074, 0.74, 7.4, null], "600 K": [0.38, 0.8, 6.9, null], "900 K": [1.4, 1.5, 6.5, null]}}, "undoped_seebeck_coefficient_microvolt_per_K": {"300 K": -38, "600 K": 12, "900 K": 27}, "undoped_seebeck_coefficient_with_scattering_by_density_of_states_microvolt_per_K": {"300 K": -193, "600 K": -76, "900 K": -30}, "undoped_seebeck_coefficient_by_axis_microvolt_per_K": {"a": {"300 K": 20, "600 K": 72, "900 K": 86}, "b": {"300 K": -104, "600 K": -110, "900 K": -98}, "c": {"300 K": -119, "600 K": -70, "900 K": -63}}, "undoped_conductivity_over_relaxation_time_1e18_per_ohm_m_s": {"300 K": 0.013, "600 K": 0.37, "900 K": 1.4}, "undoped_conductivity_over_relaxation_time_by_axis_1e18_per_ohm_m_s": {"a": {"300 K": 0.022, "600 K": 0.65, "900 K": 2.6}, "b": {"300 K": 0.0026, "600 K": 0.058, "900 K": 0.18}, "c": {"300 K": 0.013, "600 K": 0.39, "900 K": 1.5}}, "undoped_carriers_of_each_sign_per_cm3": {"300 K": 7.1e+16, "600 K": 2.1e+18, "900 K": 8.5e+18}, "fermi_level_below_the_valence_band_top_eV": {"300 K": [-0.07, 0.0, 0.13, null], "600 K": [-0.13, -0.05, 0.12, null], "900 K": [-0.14, -0.1, 0.09, null]}, "conductivity_mass_in_electron_masses": {"300 K": [0.36, 0.35, 0.32, null], "600 K": [0.33, 0.33, 0.32, null], "900 K": [0.33, 0.33, 0.34, null]}, "seebeck_mass_in_electron_masses": {"300 K": [0.6, 0.59, 0.61, null], "600 K": [0.58, 0.58, 0.56, null], "900 K": [0.55, 0.55, 0.53, null]}, "highest_power_factor_over_relaxation_time_1e10_W_per_m_K2_s": {"300 K": 5.8, "600 K": 16, "900 K": 24}, "doping_at_that_power_factor_per_cm3": {"300 K": 8e+19, "600 K": 9e+19, "900 K": 1e+20}, "seebeck_coefficient_at_that_power_factor_microvolt_per_K": {"300 K": 90, "600 K": 142, "900 K": 150}, "with_a_coefficient_of_at_least_100_microvolt_per_K": {"highest_power_factor_over_relaxation_time_1e10_W_per_m_K2_s": {"300 K": 5.8}, "doping_at_that_power_factor_per_cm3": {"300 K": 7e+19}, "seebeck_coefficient_at_that_power_factor_microvolt_per_K": {"300 K": 102}}, "gap_of_these_bands_eV": 0.25}, "ground_state": {"method": "r²SCAN", "program": "dft", "energy_above_hull_meV_per_atom": 13, "magnetic_order": "none"}, "notes_on_the_results": {"notes": ["The bands are r²SCAN's, corrected by a fit to HSE06's own levels at 38 k-points. Near the edges the fit misses a point that is left out of it by about 3 meV, on average.", "The bands have a gap of 0.25 eV, against a gap of 0.15 eV in r²SCAN with spin–orbit coupling. HSE06 was made self-consistent on a thin k-mesh, which can widen a narrow gap by about 0.05 eV. HSE06 places f bands only roughly, so these results would be unreliable if the narrow f bands of La lay near a band edge, which this calculation doesn't tell.", "The sums count the calculated bands' states within 1.2 eV of the band edges, with BoltzTraP2's limit on the Fermi function's argument (fd._FD_XMAX) set to 60. For the second set, our script finds the mean squared velocity at each energy in bins of 0.005 meV, on up to eight randomly shifted k-meshes.", "BoltzTraP2 interpolated the bands from 354 k-points that symmetry leaves distinct, and misses further points near the edges by about 2 meV. The crystal's lattice planes lie up to 12.6 Å apart, so each k-point near a band edge was put on a line of 16 across the zone, at right angles to those planes. As a check, the sums were repeated with lines of half as many, and with a Fourier series that is smoother from one line to the next, and on a coarser mesh of the interpolated bands, each time with other random shifts. That changes the given tables of Seebeck coefficients and conductivities by 3% or less, with a coefficient's size taken as at least 86 μV/K and at most 500.", "The undoped crystal's own electrons and holes change the coefficient by 10 μV/K or more up to 10¹⁹ per cm³ at 600 K and up to 10¹⁹ at 900 K, and the second set's often at heavier doping and lower temperature too. Those values hang on the gap, and on giving electrons and holes the same relaxation time.", "The undoped values hang on the gap, and the coefficient above all on the assumption that electrons and holes have the same relaxation time. At 600 and 900 K the two sets disagree even in its sign, so the bands alone don't settle it. At 300 K they hold only for a perfect crystal, since a real one's defects can outnumber so few carriers.", "A null Seebeck coefficient at one doping is where the Fermi level would lie over 0.5 eV beyond the gap, which wasn't calculated.", "The values without an axis are for grains of all orientations side by side. It can conduct under 5% as well along b as it does at best, so the coefficient there is of little use, and a few carriers of the other sign can set it.", "The highest power factor is sought among the dopings of 10¹⁷ to 10²¹ per cm³ that give the coefficient the carriers' own sign, and leave the Fermi level within 0.5 eV of the gap. At 300 K its coefficient is under 100 μV/K in size, so the carriers' own conduction of heat would leave a poor thermoelectric.", "The remaining notes are on the crystal's structure and ground state.", "In r²SCAN, a gap as narrow as this crystal's is often half the real one, or less."]}, "run_times": {"this_property": ["r²SCAN+SOC single point with band energies, 7 runs (12 atoms, 72 k-points): from 19 s (bands at 8 k-points) to 77 s (bands at 56 k-points) on 16 vCPUs, summing to 4.2 min.", "Gaussian-process model of a hybrid's correction to the bands, 3 runs: 1 s each on 4 vCPUs (Intel Xeon), summing to 3 s.", "HSE06+SOC single point with band energies, 2 runs (12 atoms, 18 k-points, light settings): 81 s (bands at 12 k-points) and 2.5 min (bands at 18 k-points) on 16 vCPUs.", "r²SCAN+SOC single point with band energies, 2 runs (12 atoms, 72 k-points, bands at 74 k-points): 65 to 71 s each on 16 vCPUs (Intel Xeon).", "BoltzTraP2, band interpolation and Boltzmann transport, 4 runs (12 atoms, 7 bands): from 13 s to 18 s (both of those: 354 irreducible k-points) on 4 vCPUs (AMD EPYC), summing to 60 s.", "Together these used 2.8 vCPU-hours."]}}